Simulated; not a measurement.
{"material": "amorphous Fe₆₃B₁₄Co₁₃W₁₀", "nominal_atomic_percent": {"B": 14.0, "Co": 13.0, "Fe": 63.0, "W": 10.0}, "how_its_cells_were_made": "The learned potential PET-OMat-S 1.0 cooled 4 melts of about 100 atoms (starting temperature 3400 to 3900 K) at 94 to 110 K/ps, with its pressure corrected to DFT's, to 45% of their starting temperature, and then to 300 K in a few ps. VASP, in r²SCAN at one k-point, with collinear spin from a ferromagnetic start, then relaxed each glass's atoms and volume at 0 K. So fast a quench leaves more disorder than a real glass has, and the composition may really crystallise or unmix.", "cell": "Number 2 of 4. One cell's values scatter about the glass's.", "atoms_in_the_cell": {"B": 15, "Co": 13, "Fe": 64, "W": 10}, "structure": {"method": "A learned potential's quench, relaxed in r²SCAN by VASP.", "cubic_cell_side_angstrom": 10.471, "positions_angstrom": {"B": [[3.74, 8.33, 0.41], [8.8, 5.75, 5.94], [10.19, 4.7, 6.34], [8.43, 9.14, 8.56], [1.22, 2.43, 1.28], [7.05, 9.6, 9.45], [10.0, 4.91, 1.85], [2.22, 6.58, 5.85], [7.75, 5.05, 4.75], [5.69, 8.33, 4.15], [3.56, 9.7, 3.13], [3.62, 7.71, 6.44], [3.33, 0.37, 9.11], [8.78, 9.83, 6.93], [0.43, 6.99, 9.0]], "Co": [[8.15, 2.84, 4.05], [0.1, 8.13, 0.34], [3.43, 2.72, 1.37], [0.15, 6.69, 6.16], [0.83, 7.45, 4.06], [2.22, 10.1, 7.53], [1.73, 3.69, 9.89], [10.23, 10.38, 9.31], [2.27, 8.53, 1.96], [5.81, 2.27, 2.6], [1.71, 8.62, 5.92], [8.41, 9.19, 0.53], [0.2, 0.16, 6.42]], "Fe": [[1.67, 4.42, 1.68], [0.07, 5.39, 10.27], [4.17, 1.13, 7.22], [9.7, 9.07, 5.07], [7.2, 9.37, 5.1], [3.66, 2.35, 9.44], [9.15, 6.8, 1.87], [4.05, 4.54, 10.08], [9.1, 5.62, 8.04], [7.4, 8.63, 2.71], [6.07, 3.89, 4.78], [6.72, 1.89, 7.19], [4.05, 2.68, 5.43], [10.33, 0.9, 3.89], [8.05, 0.55, 3.16], [9.94, 0.71, 1.13], [5.82, 8.91, 0.37], [4.89, 6.76, 10.34], [6.66, 7.58, 8.68], [8.12, 1.0, 9.74], [6.71, 9.88, 7.35], [10.38, 8.55, 7.81], [4.81, 8.13, 2.29], [8.24, 7.71, 6.78], [1.67, 4.27, 5.71], [10.02, 2.91, 2.49], [6.77, 0.47, 1.1], [1.68, 1.16, 10.28], [6.09, 1.32, 4.99], [3.75, 1.27, 3.46], [5.34, 3.73, 7.79], [8.45, 0.94, 5.54], [5.68, 7.64, 6.14], [5.91, 2.88, 0.03], [2.26, 5.58, 3.84], [7.95, 4.82, 2.74], [5.86, 6.2, 3.8], [6.76, 5.59, 6.71], [2.12, 1.27, 5.67], [10.38, 2.59, 5.68], [7.92, 2.57, 1.39], [2.15, 7.52, 7.88], [4.39, 6.16, 8.08], [9.24, 1.54, 7.73], [3.69, 6.07, 1.94], [7.82, 3.31, 8.85], [1.34, 1.74, 8.03], [8.5, 7.05, 4.26], [4.01, 4.03, 3.36], [5.76, 4.63, 1.66], [10.37, 3.6, 8.05], [5.63, 10.24, 3.13], [10.09, 4.93, 4.07], [6.47, 5.24, 9.39], [2.92, 3.54, 7.54], [0.97, 6.59, 1.96], [10.02, 2.65, 10.19], [8.39, 4.68, 0.35], [3.49, 7.64, 4.25], [1.4, 5.36, 7.94], [8.78, 7.17, 9.67], [1.72, 0.56, 2.1], [1.79, 9.89, 4.11], [8.27, 3.62, 6.34]], "W": [[6.92, 6.78, 1.07], [2.38, 6.56, 10.21], [3.95, 0.07, 0.88], [4.38, 8.89, 8.47], [4.3, 9.78, 5.48], [1.77, 2.81, 3.67], [4.12, 5.38, 5.76], [5.56, 0.77, 9.28], [10.14, 9.12, 2.58], [1.96, 9.18, 9.84]]}}, "density": {"method": "The volume that VASP's r²SCAN gave after the learned potential's quench.", "known_error": "Against 31 measured amorphous metals it was 3% high on average, and its root-mean-square error in a change was 9%.", "g_per_cm3": 9.17}}